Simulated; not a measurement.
{"formula": "RbCuHgCl4", "space_group": "P2_1/m", "property": "Bader charges", "method": {"name": "r²SCAN+rVV10, with Bader's analysis of the density", "program": "our DFT code", "known_error": "In our tests on over 100 crystals, our DFT code's and VASP's mean charges of an element differed by 0.01 e in the median, and by about 0.3 e at most, in perchlorates, where our DFT code's match a calculation with all the electrons."}, "notes": ["Sites are numbered by element in the order of the structure's list, and are given only where an element's atoms differ by 0.05 e or more.", "A Bader charge is not an oxidation state: in a salt it's usually smaller, and in an alloy it also counts how the atoms share the space.", "Our own script averages the atoms' charges, and gives any maximum of the density on a bond between two like atoms of a non-metal or metalloid to those atoms.", "The values leave out spin–orbit coupling.", "The remaining notes are on the crystal's structure and ground state.", "r²SCAN binds monovalent Cu in halides too weakly against divalent Cu and the metal, by 0.3 to 0.5 eV for each Cu atom in our tests against measurement. So it makes the real CuCl, CuBr and CuI unstable, and halides with less Cu too stable.", "r²SCAN+rVV10 puts Cu's and Ag's filled d levels too high, so such a compound's gap is typically 1 to 2 eV too narrow, and can close."], "structure": {"cell": {"a": 5.704, "b": 7.273, "c": 8.833, "beta": 106.15}, "sites": [["Rb", "2e", 0.2257, 0.25, 0.4209], ["Cu", "2e", 0.2009, 0.25, 0.8081], ["Hg", "2e", 0.6515, 0.25, 0.9395], ["Cl", "2e", 0.0919, 0.25, 0.0468], ["Cl", "2e", 0.8075, 0.25, 0.6386], ["Cl", "4f", 0.3462, 0.5274, 0.7695]], "relaxed_in": "r²SCAN+rVV10", "starting_structure": "a calculated one from the Alexandria database"}, "values": {"mean_charges_e": {"Rb": 0.88, "Cu": 0.72, "Hg": 0.79, "Cl": -0.6}, "charges_of_unlike_sites_e": {"Cl1": -0.52, "Cl2": -0.71, "Cl3": -0.58}, "mean_basin_volumes_Å3": {"Rb": 28.1, "Cu": 11.8, "Hg": 21.5, "Cl": 28.7}}, "ground_state": {"method": "r²SCAN+rVV10", "program": "our DFT code", "energy_above_hull_meV_per_atom": 40, "magnetic_order": "none"}, "run_times": {"this_property": ["Our DFT code, r²SCAN+rVV10 single point with Bader charges (14 atoms, 126 k-points): 18 s on 16 vCPUs (Intel Xeon)."]}}